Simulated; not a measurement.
{"property": "XPS core-level shifts at a defect", "host": "wurtzite AlN", "formula": "AlN", "space_group": "P6_3mc", "defect": "Ga on a site of Al next to an interstitial H", "symbol": "Ga_Al–H_i(-1)", "charge": -1, "series": ["Core-level shifts of Ga in wurtzite AlN", "Core-level shifts of the host's atoms around a guest on a site of Al next to an interstitial H in wurtzite AlN"], "method": "Every value is calculated by DFT, and not measured, in the plane-wave PAW program VASP 6.6.1. The cell has 160 sites, on a lattice from r²SCAN in our DFT code, with one mean-value k-point, a cutoff of 410 eV, a finer grid for the density than usual and the PAW files Al_GW, Ga_d_GW, H and N. The start is the lowest state of this charge in an earlier search of many sites, shapes and spins, in r²SCAN and HSE06. Its relaxation is in the meta-GGA r²SCAN, as a closed shell. That state's bonds, charges and core levels are used to choose at most three atoms, within 5.5 Å of the defect. On that structure, r²SCAN, the screened hybrid HSE06 and the GGA PBEsol give each one's binding energy as the difference of two total energies (ΔSCF), without and with a whole core hole. Its electron leaves the cell, the valence electrons relax, and the atoms and the other core electrons are held. The hole has no spin, and there is no spin–orbit coupling. Such an energy holds a constant of the PAW file, so only its shift is given, from a reference in the same supercell. Our own code aligns each cell with the perfect one by its far atoms' core levels, and takes out the potential of a charged defect's images, as Kumagai and Oba's point charges (Phys. Rev. B 89, 195205) in the crystal's calculated static permittivity. Bader charges are from critic2, with the smooth valence density summed in the whole density's basins, so they can differ from all-electron ones. The warm-ups start from neutral atoms' density, which in a charged cell draws a harmless warning from VASP's mixer (BRMIX).", "definitions": "A positive shift is to a higher binding energy. It's that between two peaks of one sample, with one Fermi level, in the limit of few defects. A defect that moves the Fermi level also moves all the peaks together, which isn't counted. A charged defect's own potential is counted, with no screening by free carriers or by a nearby defect of the other sign. The initial-state part is from the Kohn–Sham core level in the ground state, and the screening part is the rest, which is negative where the electrons screen the hole better than at the reference. The final state is the one that an SCF with a closed shell reached, and there are no satellites, widths or intensities. Few atoms lie beside a dilute defect, so a shift doesn't show that its peak could be seen. A small v is a vacancy.", "lab_check": "This method missed its lab check, whose mark was a mean miss of 25%. On 36 shifts of a host's atom with one or two known bonds changed, r²SCAN's mean miss was 0.63 eV, or 56% of the measured shifts' mean size (59% in HSE06 and 52% in PBEsol). Of the 34 that were measured at 0.3 eV or more, it gave 33 the right sign and 1 almost no shift, but it gave the smaller shift of Si–H in silicon the wrong sign. All are lines of O, C, Si, Ge or As, so no metal's line was checked, and none was measured at a lone defect in a bulk crystal. They are of the same bond at a surface, at an interface or in a film, where its strain, screening and charge differ. Our shift was too large in 13 of the 14 where our defect was charged (mostly O–H), and too small in 15 of the 22 where it was neutral. On 6 shifts between two forms of a guest, mostly in heavily doped or implanted samples, r²SCAN's mean miss was 2.55 eV (89%), with every sign right. Most of that miss is from two shifts in SiO₂ between forms of opposite charge, which it made about 2.5 times too large.", "known_error": "In our tests in r²SCAN, a cell about twice as large moved 35 shifts at 16 charged defects by a mean 0.02 eV (1.5% of their mean size) and at most 0.08, and 12 shifts at 6 neutral ones by a mean 0.04 eV (6%) and at most 0.15, at a deep defect in silicon. A cutoff of 600 eV with harder PAW files for the light elements moved 20 shifts by a mean 0.01 eV (0.7%). Like atoms' core levels in the perfect cells differ by up to 0.04 eV, and mostly by under 0.01, so a shift of under 0.1 eV means little. Searching 61 defects again, with three times the random moves, found a lower state at 7 of their 183 stable charges (4%).", "notes": ["H has no core level.", "In our tests on a few gas molecules, the frozen core of this PAW file for Al put two Al 2p shifts a mean 0.15 eV (12%) off all-electron ΔSCF's in PySCF."], "lines": [{"line": "Ga 2p", "atom": "Ga1", "which": "the defect's own Ga", "neighbours_in_r²SCAN": "4 N at 1.94 to 1.96 Å", "Bader_charge_in_r²SCAN_e": 1.59, "against": "the line of Ga_Al(0) in the same crystal", "shift_eV": {"r²SCAN": -0.44, "HSE06": -0.44, "PBEsol": -0.43}, "agreement_between_methods": "The three methods agree on the sign. They span 0.01 eV, or 2% of their mean size.", "parts_in_r²SCAN_eV": {"initial_state": -0.42, "screening": -0.02}, "alignment_and_images_included_in_r²SCAN_eV": -0.39, "reference_sites_in_r²SCAN": [{"neighbours": "4 N at 1.94 to 1.95 Å", "Bader_charge_e": 1.6}]}, {"line": "N 1s", "atom": "N6", "which": "the N whose bonds the defect changes most, or one of several such, which is on or near a site of its own, 1.9 Å from the nearest part of the defect", "neighbours_in_r²SCAN": "3 Al at 1.85 to 1.92 Å and 1 Ga at 1.94 Å", "Bader_charge_in_r²SCAN_e": -2.19, "against": "the line of N in the perfect crystal", "shift_eV": {"r²SCAN": -0.61, "HSE06": -0.6, "PBEsol": -0.56}, "agreement_between_methods": "The three methods agree on the sign. They span 0.05 eV, or 8% of their mean size.", "parts_in_r²SCAN_eV": {"initial_state": -0.43, "screening": -0.18}, "alignment_and_images_included_in_r²SCAN_eV": -0.38, "reference_sites_in_r²SCAN": [{"neighbours": "4 Al at 1.89 to 1.90 Å", "Bader_charge_e": -2.41}]}, {"line": "Al 2p", "atom": "Al3", "which": "the Al whose bonds the defect changes most, or one of several such, which is on or near a site of its own, 1.7 Å from the nearest part of the defect", "neighbours_in_r²SCAN": "1 H at 1.75 Å and 4 N at 1.91 to 1.98 Å", "Bader_charge_in_r²SCAN_e": 2.42, "against": "the line of Al in the perfect crystal", "shift_eV": {"r²SCAN": -0.72, "HSE06": -0.72, "PBEsol": -0.72}, "agreement_between_methods": "The three methods agree on the sign. They span 0.00 eV, or 0% of their mean size.", "parts_in_r²SCAN_eV": {"initial_state": -0.63, "screening": -0.09}, "alignment_and_images_included_in_r²SCAN_eV": -0.38, "reference_sites_in_r²SCAN": [{"neighbours": "4 N at 1.89 to 1.90 Å", "Bader_charge_e": 2.41}]}], "structure_in_r²SCAN": {"shape": "One Ga lies on a 4-fold site of Al, with 4 N at 1.94 to 1.96 Å. One H lies between the sites, with 3 Al at 1.75 Å. Those two atoms are 2.60 Å apart.", "largest_force_eV_per_Å": 0.02, "triplet_above_the_closed_shell_at_this_structure_and_k_point_eV": 4.73, "nearest_and_most_shifted_atoms": {"columns": "atom, x, y and z (Å from the defect's middle), Bader charge (e), and initial-state shift (eV; Al 2p, Ga 2p and N 1s) from its own site in the perfect crystal, or for one of the defect's own atoms from its reference", "rows": ["Ga1 0.771 -0.445 0.949 +1.59 -0.42", "H2 -0.771 0.446 -0.948 -0.85 –", "Al3 -0.778 -1.203 -1.530 +2.42 -0.63", "Al4 -2.203 1.272 -1.521 +2.42 -0.58", "Al5 0.655 1.277 -1.531 +2.42 -0.62", "N6 -0.819 -1.408 0.383 -2.19 -0.43", "N7 0.809 1.414 0.382 -2.19 -0.43", "N8 2.373 -1.371 0.316 -2.22 -0.20", "N9 0.783 -0.453 2.911 -2.23 -0.19", "N10 0.856 -0.494 -2.225 -2.40 -0.90", "N11 -2.406 -0.492 -2.227 -2.40 -0.90", "N12 -0.778 2.332 -2.226 -2.40 -0.89", "N13 -2.358 1.361 0.405 -2.40 -0.61", "Al14 -0.781 2.244 0.947 +2.41 -0.44", "Al15 -2.334 -0.448 0.948 +2.41 -0.44", "Al16 0.785 1.354 3.434 +2.41 -0.32", "Al17 2.351 -1.358 -1.585 +2.41 -0.62"]}, "references": {"Ga_Al(0)": "One Ga lies on a 4-fold site of Al, with 4 N at 1.94 to 1.95 Å."}, "primitive_cell_Å": ["3.1071 0.0000 0.0000", "-1.5536 2.6908 0.0000", "0.0000 0.0000 4.9789"], "supercell_matrix": [[-4, 0, 0], [1, -2, 2], [2, 5, 0]], "nearest_image_Å": 12.4}, "run_times": ["r²SCAN relaxation in VASP, with core levels and a triplet's single point, 2 runs (160 to 161 atoms): 717 to 936 s each on 16 vCPUs (AMD EPYC).", "r²SCAN relaxation of the perfect cell in VASP, with core levels (160 atoms): 212 s on 16 vCPUs (AMD EPYC).", "r²SCAN single point in VASP, and its Bader charges in critic2, 3 runs (160 to 161 atoms): 328 to 478 s each on 16 vCPUs (AMD EPYC).", "r²SCAN single points without a core hole and with each, in VASP, from a semilocal warm-up, 4 runs (160 to 161 atoms): 349 to 907 s each on 16 vCPUs (AMD EPYC, Intel Xeon).", "HSE06 single point without a core hole, in VASP, from a semilocal warm-up, 3 runs (160 to 161 atoms): 498 to 705 s each on 16 vCPUs (AMD EPYC, Intel Xeon).", "HSE06 single point with a core hole, in VASP, from a semilocal warm-up, 6 runs (160 to 161 atoms): 332 to 619 s each on 16 vCPUs (AMD EPYC, Intel Xeon).", "PBEsol single points without a core hole and with each, in VASP, from a semilocal warm-up, 4 runs (160 to 161 atoms): 110 to 343 s each on 16 vCPUs (AMD EPYC).", "PBEsol single point without a core hole, in VASP, from a semilocal warm-up (160 atoms): 184 s on 16 vCPUs (AMD EPYC)."]}